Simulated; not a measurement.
{"formula": "ZrFeNiAl", "space_group": "F-43m", "property": "orbital make-up of the electronic states", "method": {"name": "r²SCAN, with Löwdin's projections of the states", "program": "our DFT code", "known_error": "In our tests on 61 crystals, our DFT code and VASP agreed within 0.05 eV on a centre and 1 point on a share nine times in ten, but another choice of orbitals often changes a share by 10 to 60% of itself, and typically moves a centre by 0.1 eV, or by 0.3 for an early metal's d and 0.7 for a metal's p."}, "notes": ["Our DFT code projects the states on free atoms' orbitals, made orthogonal by Löwdin's method, and our own script averages over energy, so counts and shares are approximate.", "A shell's centre is the mean energy of the middle 80% of its filled states, over all its element's atoms, and its marks are the means around their 10% and 90% points. Its count includes its share of the bonds, so a formally empty shell has one too.", "Energies are from the Fermi level, and states are counted down to −12 eV, or −17 for Zr 4d and Al 3p. A shell may have gaps between its marks, so its centre is a mean and needn't be a level. Weight in a distant band can pull a mark far out, and the centre too.", "Densities of states are of both spins, and are converged to about 5%, except beside narrow peaks and in dips. Those at the Fermi level are averaged over about 0.1 eV, so beside a steep edge they take in its tail.", "The rest of the states lies in shells that aren't named, such as most elements' outer s, or in no orbital, as between the atoms. Most metals' empty p shells aren't projected on, so their neighbours' counts and shares take in part of that weight.", "The remaining notes are on the crystal's structure and ground state.", "r²SCAN puts the magnetic metals Cr, Fe and Co too low in energy beside many of their compounds, so one that has been made can seem unstable, most of all where that element is among its competing phases.", "r²SCAN can give a metal moments that are too large, or that the real one lacks, and can choose the wrong order."], "structure": {"cell": {"a": 6.105}, "sites": [["Zr", "4a", 0, 0, 0], ["Fe", "4c", 0.25, 0.25, 0.25], ["Ni", "4d", 0.75, 0.75, 0.75], ["Al", "4b", 0.5, 0.5, 0.5]], "relaxed_in": "r²SCAN", "starting_structure": "a calculated one from the Open Quantum Materials Database"}, "values": {"filled_shells": {"Zr 4d": {"electrons_per_atom": 3.3, "centre_eV": -2.55, "lower_mark_eV": -5.1, "upper_mark_eV": -0.6}, "Fe 3d": {"electrons_per_atom": 7.0, "centre_eV": -1.5, "lower_mark_eV": -3.3, "upper_mark_eV": -0.4}, "Ni 3d": {"electrons_per_atom": 8.8, "centre_eV": -2.34, "lower_mark_eV": -3.4, "upper_mark_eV": -1.2}, "Al 3p": {"electrons_per_atom": 2.5, "centre_eV": -3.03, "lower_mark_eV": -5.2, "upper_mark_eV": -0.8}}, "states_at_the_fermi_level_per_eV_per_atom": 0.54, "mean_states_per_eV_per_atom_in_ranges_from_the_fermi_level": {"−1.5 to 0 eV": 1.12, "−0.3 to 0 eV": 0.81, "0 to 0.3 eV": 0.45, "0 to 1.5 eV": 0.48}, "shares_at_the_fermi_level_percent": {"Fe 3d": 38, "Ni 3d": 20, "Zr 4d": 19, "Al 3p": 13, "the rest": 9}, "states_at_the_fermi_level_per_eV_per_atom_of_its_element": {"Zr 4d": 0.42, "Fe 3d": 0.83, "Ni 3d": 0.44, "Al 3p": 0.27}}, "ground_state": {"method": "r²SCAN", "program": "our DFT code", "energy_above_hull_meV_per_atom": 116, "magnetic_order": "antiferromagnetic"}, "notes_on_the_results": {"notes": ["Within 1.5 eV of the Fermi level the density of states, per eV and atom and averaged over about 0.1 eV, is highest (1.70) at the lower end of that range. Within 1.5 eV of the Fermi level it is lowest (0.34) at +0.95 eV."]}, "run_times": {"this_property": ["Our DFT code, r²SCAN single point with density of states (8 atoms, 384 k-points, 2,475-point k-mesh for the density of states, spin-polarised): 59 s on 16 vCPUs (Intel Xeon)."]}}